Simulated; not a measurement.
{"formula": "C11H10Cu2I2N2S", "space_group": "P-1", "property": "point defect", "of": {"defect": "Cu vacancy", "site": ["Cu", "2i", 0.4302, 0.4095, 0.0804]}, "method": {"name": "HSE06 supercell at one k-point, with the atoms held where r²SCAN+rVV10 left them after a search in PBEsol, and corrected for its size", "program": "VASP 6.6.1, with our DFT code for the band gap and the permittivities, and pydefect 0.10.1 for the correction"}, "notes": ["Charges from +3 to −1 were calculated, in a supercell of 112 atoms whose images lie 9.2 Å apart. There, at one mean-value k-point, away from Γ, VASP relaxed twelve defect structures with PBEsol, and then, with r²SCAN+rVV10, the best at each charge that the defect held. A relaxation stops, often at its first step in the second functional, once it is predicted to gain under 4 meV more in the first or 8 meV in the second, and that gain is counted. One that runs out of steps may have up to 50 meV left. The size correction (after Kumagai and Oba) uses a static permittivity of 3.7 to 5.1 by axis. Of two sites it is on the one that is lowest at a charge of +1, by 0.20 eV in PBEsol. Its other charges were started only there, and on another site its levels may differ.", "The remaining notes are on the crystal's structure and ground state.", "r²SCAN binds monovalent Cu in halides too weakly against divalent Cu and the metal, by 0.3 to 0.5 eV for each Cu atom in our tests against measurement. So it makes the real CuCl, CuBr and CuI unstable, and halides with less Cu too stable.", "r²SCAN+rVV10 puts Cu's and Ag's filled d levels too high, so such a compound's gap is typically 0.6 to 1.1 eV too narrow, and can close."], "caution": "Some of these results are doubtful; see the notes after them.", "values": {"host_band_gap_eV": 2.78, "stable_charges": [0, -1], "transition_levels": [{"charges": "0/-1", "above_valence_band_eV": null, "below_conduction_band_eV": null}]}, "structure": {"cell": {"a": 7.62, "b": 8.358, "c": 11.757, "alpha": 93.45, "beta": 91.34, "gamma": 109.84}, "sites": [["N", "2i", 0.1274, 0.4238, 0.3769], ["N", "2i", 0.2003, 0.22, 0.1219], ["H", "2i", 0.0173, 0.297, 0.0259], ["H", "2i", 0.0209, 0.1927, 0.4487], ["H", "2i", 0.0929, 0.888, 0.2863], ["H", "2i", 0.1167, 0.3822, 0.7706], ["H", "2i", 0.2057, 0.6509, 0.2997], ["H", "2i", 0.2273, 0.1561, 0.7989], ["H", "2i", 0.2631, 0.9471, 0.9321], ["H", "2i", 0.3068, 0.856, 0.6078], ["H", "2i", 0.4131, 0.0735, 0.3179], ["H", "2i", 0.4937, 0.0875, 0.1757], ["Cu", "2i", 0.3916, 0.4476, 0.4122], ["Cu", "2i", 0.4302, 0.4095, 0.0804], ["C", "2i", 0.0155, 0.715, 0.5991], ["C", "2i", 0.0283, 0.2005, 0.0805], ["C", "2i", 0.0704, 0.9719, 0.2251], ["C", "2i", 0.0872, 0.541, 0.3181], ["C", "2i", 0.092, 0.4769, 0.7199], ["C", "2i", 0.1064, 0.0512, 0.8212], ["C", "2i", 0.1275, 0.9344, 0.8945], ["C", "2i", 0.1994, 0.7423, 0.6319], ["C", "2i", 0.2212, 0.1073, 0.1936], ["C", "2i", 0.239, 0.6212, 0.6943], ["C", "2i", 0.4156, 0.1348, 0.2383], ["S", "2i", 0.4671, 0.6352, 0.7374], ["I", "2i", 0.3738, 0.6939, 0.0658], ["I", "2i", 0.3974, 0.2275, 0.563]], "relaxed_in": "r²SCAN+rVV10", "starting_structure": "a measured one from the Crystallography Open Database"}, "ground_state": {"method": "r²SCAN+rVV10", "program": "our DFT code", "energy_above_hull_meV_per_atom": 224, "magnetic_order": "none"}, "notes_on_the_results": {"notes": ["VASP then ran HSE06 on two of the defect's structures and on the perfect cell, with the atoms held. Those are the states that were stable in r²SCAN or might become so, and the hybrid hasn't tested any other charge. The valence-band top is the perfect cell's highest level, moved by r²SCAN's step from its k-point to the true top, and the gap of 2.8 eV is HSE06's by our DFT code. These values leave out spin–orbit coupling, which narrows the ground state's gap by 0.04 eV.", "A carrier that is widely spread in r²SCAN isn't shown to be localised in the hybrid. In so small a cell its exchange with itself and the size correction then make its level too deep, so that isn't settled. In our tests such acceptors came out 0.15 to 0.35 eV deeper than measured.", "As the Fermi level rises through the gap, the defect's charge goes from 0 to −1. (0/−1) isn't settled, and came out 0.65 eV above the valence-band top and 2.13 eV below the conduction-band bottom. No positive state was found to be stable in the gap.", "Counting from the valence-band top, the study from r²SCAN+rVV10's energies, in the same gap, has (0/−1) at 0.32 eV.", "At a charge of 0, with one unpaired electron and 40% of the atoms' spin on one Cu, its nearest N (at first 2.02 Å away) moves about 0.05 Å outwards, and its nearest S (at first 2.36 Å away) moves about 0.05 Å inwards. At a charge of −1, its nearest N (at first 2.02 Å away) moves about 0.05 Å outwards, and its nearest S (at first 2.36 Å away) moves about 0.05 Å inwards.", "HSE06 often makes so wide a gap too narrow, by a few tenths of an eV or, in the widest, by over 2 eV, so levels may lie further from one edge or both than is given, and one just inside the true gap may be missed."], "on_the_method": {"known_error": "This sort of defect wasn't checked systematically, but donors' levels deeper than 0.1 eV were 0.3 eV from measured ones on average, and anion vacancies' 0.5 eV."}}, "run_times": {"this_property": ["Our DFT code, r²SCAN single point, 2 runs (56 atoms): 11 s (18 k-points) and 24 s (60 k-points) on 16 vCPUs (AMD EPYC).", "Our DFT code, r²SCAN single point with band energies, 3 runs (56 atoms): from 30 s (18 k-points, bands at 64 k-points) to 48 s (32 k-points, bands at 4 k-points) on 16 vCPUs, summing to 1.8 min.", "Our DFT code, HSE06 single point with band energies (56 atoms, 18 k-points, bands at 3 k-points): 7.6 min on 32 vCPUs (Intel Xeon).", "Our DFT code, r²SCAN DFPT Γ-point phonons, permittivity and Born charges with their ground state (56 atoms, 24 k-points, further k-points of its own for the field's response): 13 min on 16 vCPUs (Intel Xeon).", "pydefect, finite-size charge corrections, 12 runs: 2 to 3 s each on 4 vCPUs, summing to 31 s.", "Its runs, timed or not, include those on the perfect crystal, and the semilocal search for the defect's structures."]}}